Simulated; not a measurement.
{"formula": "Mg4Pd5Al", "space_group": "P4/mmm", "property": "Bader charges", "method": {"name": "r²SCAN, with Bader's analysis of the density", "program": "our DFT code", "known_error": "In our tests on over 100 crystals, our DFT code's and VASP's mean charges of an element differed by 0.01 e in the median, and by about 0.3 e at most, in perchlorates, where our DFT code's match a calculation with all the electrons."}, "notes": ["Sites are numbered by element in the order of the structure's list, and are given only where an element's atoms differ by 0.05 e or more.", "A Bader charge is not an oxidation state: in a salt it's usually smaller, and in an alloy it also counts how the atoms share the space.", "Our own script averages the atoms' charges, and gives any maximum of the density on a bond between two like atoms of a non-metal or metalloid to those atoms.", "Electrons between the atoms, as in an electride, count as an atom's unless the density has a maximum there."], "values": {"mean_charges_e": {"Mg": 1.58, "Pd": -1.64, "Al": 1.87}, "charges_of_unlike_sites_e": {"Pd1": -1.57, "Pd2": -1.61, "Pd3": -1.7}, "mean_basin_volumes_Å3": {"Mg": 5.6, "Pd": 25.1, "Al": 6.3}}, "structure": {"cell": {"a": 3.042, "c": 16.66}, "sites": [["Mg", "2g", 0, 0, 0.102], ["Mg", "2g", 0, 0, 0.3049], ["Pd", "1c", 0.5, 0.5, 0], ["Pd", "2h", 0.5, 0.5, 0.2039], ["Pd", "2h", 0.5, 0.5, 0.4115], ["Al", "1b", 0, 0, 0.5]], "relaxed_in": "r²SCAN", "starting_structure": "a calculated one from the Alexandria database"}, "ground_state": {"method": "r²SCAN", "program": "our DFT code", "energy_above_hull_meV_per_atom": 2, "magnetic_order": "none"}, "run_times": {"this_property": ["Our DFT code, r²SCAN single point with Bader charges (10 atoms, 576 k-points): 16 s on 4 vCPUs (AMD EPYC)."]}}